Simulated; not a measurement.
{"formula": "Zn2SiO4", "space_group": "R-3", "property": "vacancy", "of": {"defect": "O vacancy", "site": ["O", "18f", 0.0036, 0.3219, 0.7488], "charge": 0}, "method": {"name": "r²SCAN supercell, relaxed in a fixed cell", "program": "dft", "known_error": "In 25 pure metals the vacancy's energy was 0.3 eV from the measured one on average and up to 1.1 eV off, and O's in twelve oxides 0.8 eV and up to 1.9; no alloy or metallic compound was checked, and of magnetic compounds only two oxides, whose O vacancies were 0.3 and 0.9 eV too high."}, "notes": ["It is in a supercell of 84 atoms that repeats every 10.2 Å.", "In the compound the chemical potential of O is at most its element's, and wherever it is lower, the vacancy costs less by as much.", "Only the neutral defect was calculated, though in a crystal with a gap a charged one may cost less.", "An element's sites are numbered in the order in which the structure lists them.", "The remaining notes are on the crystal's structure and ground state.", "The gap in r²SCAN is typically 20 to 30% too narrow, by our tests."], "values": {"formation_energy_with_its_atom_put_in_its_element_eV": 5.11, "the_same_with_no_atom_moved_eV": 5.79, "element_as": "O₂ molecules", "change_of_net_moment_muB": 0.0}, "structure": {"cell": {"a": 13.942, "c": 9.289}, "sites": [["Zn", "18f", 0.0171, 0.2094, 0.0844], ["Zn", "18f", 0.0222, 0.2145, 0.4183], ["Si", "18f", 0.0155, 0.2114, 0.7504], ["O", "18f", 0.0036, 0.3219, 0.7488], ["O", "18f", 0.077, 0.2057, 0.8965], ["O", "18f", 0.082, 0.2079, 0.6068], ["O", "18f", 0.105, 0.2156, 0.25]], "relaxed_in": "r²SCAN", "starting_structure": "a measured one from the Crystallography Open Database"}, "ground_state": {"method": "r²SCAN", "program": "dft", "energy_above_hull_meV_per_atom": 0, "magnetic_order": "none"}, "notes_on_the_results": {"notes": ["Of the sites that DFT relaxed, the cheapest is O1.", "Relaxing moves the nearest atoms: 1 Si by 0.14 Å inwards; 2 Zn by 0.38 Å inwards on average. The distances that shorten by 0.4 Å or more, to under 3.6 Å, are 1 Zn–Zn from 3.23 to 2.61 Å, 2 Si–Zn from 3.16 to 2.70 Å and 1 O–Zn from 3.72 to 3.31 Å.", "The crystal's gap in r²SCAN is 3.49 eV, and the vacancy leaves 2.0 electrons in it, about 0.5 eV above the valence band.", "A learned potential (PET-OMat) gave DFT its first guesses, and found no other low minimum by pushing the atoms around this vacancy. From the undistorted crystal, DFT reached the same energy. Also relaxed: O2, 0.06 eV higher (its largest move is Zn's 0.45 Å, its shortest new contact is Zn–Zn at 2.64 Å and its highest filled level lies about 0.4 eV above the valence band); O4, 0.08 eV higher (its largest move is Zn's 0.32 Å, its shortest new contact is Zn–Zn at 2.66 Å and its highest filled level lies about 0.5 eV above the valence band); O3, 0.28 eV higher (its largest move is Zn's 0.33 Å, its shortest new contact is Zn–Zn at 2.69 Å and its highest filled level lies about 0.4 eV above the valence band)."]}, "run_times": {"this_property": ["The learned potential PET-OMat, relaxations of a supercell with a vacancy (83 atoms, 4 defect positions): 3.2 min on 16 vCPUs (AMD EPYC).", "r²SCAN relaxation in a fixed cell, 9 runs (9 k-points): from 33 s (83 atoms, 5 steps) to 67 s (83 atoms, 7 steps) on 16 vCPUs (AMD EPYC), summing to 6.5 min.", "r²SCAN single point, 24 runs: from 14 s (42 atoms, 54 k-points) to 71 s (83 atoms, 3×3×3 k-mesh) on 16 vCPUs (AMD EPYC), summing to 21 min.", "r²SCAN single point (42 atoms, 18 k-points): 20 s on 4 vCPUs (AMD EPYC).", "Together these used 8.2 vCPU-hours.", "Its runs, timed or not, include those on the perfect crystal, but not any shared ones behind its element's energy."]}}